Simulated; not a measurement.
{"formula": "SrAu6Si", "space_group": "R-3m", "property": "relaxed structure and formation energy", "method": {"name": "r²SCAN", "program": "dft", "known_error": "On alloys and other crystals with few anions or none in our tests, it missed measured formation enthalpies by 0.05 eV per atom and volumes by 1.5% on average. Its competing phases and elements may have used any of our builds. Put on one zero, their energies agreed within 0.13 meV per atom in nine of ten, but about one magnetic run in fifty ended in another state."}, "notes": ["A learned potential took the relaxation's first steps, and DFT finished it. No distortion of lower symmetry was looked for, except any that an order of spins or orbitals brings, so the crystal may be unstable against one.", "The values with spin–orbit coupling rest on a further run, with no atom moved. All the others leave it out.", "The hull is built from a list of measured and predicted phases of these elements, in the same method. Most of those were relaxed by a learned potential and then loosely by DFT, which in a few left the potential's cell as it was.", "In our tests the cohesive energies of 22 transition metals missed by 0.4 eV per atom on average, and a compound carries its elements' errors in proportion.", "The states at the Fermi level are averaged over about 0.1 eV.", "The formation energy is relative to fcc Sr (ferromagnetic in r²SCAN, unlike the real metal; the moments lower that metal by about 8 meV per Sr atom), fcc Au and diamond Si.", "Our list of phases has no other structure of this formula, so none was compared."], "structure": {"cell": {"a": 6.728, "c": 13.198}, "sites": [["Sr", "3a", 0, 0, 0], ["Au", "18h", 0.1356, 0.8644, 0.2317], ["Si", "3b", 0, 0, 0.5]], "relaxed_in": "r²SCAN", "before_relaxation": {"source": "a calculated one from the Alexandria database", "space_group": "R-3m", "cell": {"a": 6.79, "c": 13.356}, "sites": [["Sr", "3a", 0, 0, 0], ["Au", "18h", 0.136, 0.864, 0.2321], ["Si", "3b", 0, 0, 0.5]]}}, "values": {"formation_energy_eV_per_atom": -0.322, "energy_above_hull_meV_per_atom": 57, "cohesive_energy_eV_per_atom": 3.7, "band_gap_eV": 0.0, "states_at_fermi_level_per_eV_per_atom": 0.38, "unenhanced_sommerfeld_coefficient_mJ_per_K2_per_mol_of_atoms": 0.9, "density_g_per_cm3": 12.49, "volume_Å3_per_atom": 21.56, "magnetic_order": "none", "formation_energy_with_spin_orbit_eV_per_atom": -0.326, "band_gap_with_spin_orbit_eV": 0.0, "states_at_fermi_level_with_spin_orbit_per_eV_per_atom": 0.4, "dimensions_of_bonding": 3, "is_polar": false, "nearest_neighbours_Å": {"Au–Si": 2.46, "Sr–Au": 3.44}, "neighbours": {"Sr": "18 Au (6 at 3.44 and 12 at 3.64 Å)", "Au": "1 Si at 2.46 Å, 5 Au (2 at 2.74, 1 at 2.78 and 2 at 2.87 Å) and 3 Sr (1 at 3.44 and 2 at 3.64 Å)", "Si": "6 Au at 2.46 Å"}, "lowest_mixture_of_other_formulas": [{"formula": "SrAu3Si", "space_group": "P4/nmm", "share_of_atoms": 0.625, "formation_energy_eV_per_atom": -0.606, "structure_is_by_analogy": true}, {"formula": "Au", "share_of_atoms": 0.375}], "energy_above_that_mixture_meV_per_atom": 57}, "notes_on_the_results": {"notes": ["No lower state came from starting with parallel spins."]}, "run_times": {"relaxation_and_ground_state": ["The learned potential PET-MAD, first guess at the structure, which DFT may not use (8 atoms): 17 s on 4 vCPUs (AMD EPYC).", "r²SCAN single point, 5 runs (8 atoms): from 9 s (243 k-points, light settings) to 17 s (676 k-points) on 4 vCPUs (AMD EPYC), summing to 64 s.", "r²SCAN relaxation (8 atoms, 7×7×7 k-mesh, 5 steps): 9 s on 16 vCPUs (AMD EPYC).", "r²SCAN single point with band energies (8 atoms, 7×7×7 k-mesh, bands at 162 k-points): 9 s on 16 vCPUs (AMD EPYC).", "r²SCAN single point with density of states (8 atoms, 5×5×5 k-mesh, 10×10×10 k-mesh for the density of states): 23 s on 4 vCPUs (AMD EPYC).", "r²SCAN+SOC single point with density of states (8 atoms, 5×5×5 k-mesh, 10×10×10 k-mesh for the density of states): 22 s on 16 vCPUs (AMD EPYC).", "Together these used 18 vCPU-minutes."]}}